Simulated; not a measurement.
{"formula": "Rb2Ag2ThS4", "space_group": "C2/m", "property": "refractive index and optical absorption", "method": {"name": "r²SCAN+rVV10 by independent particles, moved to HSE06's gap, without excitons, local fields, phonons or spin–orbit coupling", "program": "dft", "known_error": "In our tests on 54 crystals with direct gaps over 1.2 eV, it missed the refractive index measured below the gap by 3% on average, while Abbe numbers were about a quarter too high, and absorption near the edge was often only half the measured."}, "notes": ["The onsets share the error of HSE06's gap. In our tests on 80 compounds of Cu or Ag, HSE06 missed the measured gap by 0.35 eV on average, and was usually too narrow.", "The remaining notes are on the crystal's structure and ground state.", "r²SCAN+rVV10 puts Cu's and Ag's filled d levels too high, so such a compound's gap is typically 0.6 to 1.1 eV too narrow, and can close."], "values": {"refractive_index_at_long_wavelengths": 2.29, "electronic_permittivity": 5.23, "refractive_index_at_589_nm": 2.42, "refractive_index_at_589_nm_by_polarisation": {"perpendicular to the ab plane": 2.31, "along b": 2.45, "along a": 2.5}, "birefringence_at_long_wavelengths": 0.136, "birefringence_at_589_nm": 0.183, "abbe_number": null, "onset_of_direct_absorption_at_1_per_μm_eV": 2.88, "onset_above_band_gap_eV": 0.52, "onset_of_direct_absorption_at_10_per_μm_eV": 3.52, "direct_absorption_at_589_nm_per_μm": 0, "efficiency_of_an_ideal_solar_cell_0.5_μm_thick_by_direct_absorption_percent": 6.0}, "structure": {"cell": {"a": 15.128, "b": 4.179, "c": 7.86, "beta": 109.95}, "sites": [["Rb", "4i", 0.1363, 0, 0.5675], ["Ag", "4i", 0.3183, 0, 0.0149], ["Th", "2a", 0, 0, 0], ["S", "4i", 0.194, 0, 0.1894], ["S", "4i", 0.4873, 0, 0.2336]], "relaxed_in": "r²SCAN+rVV10", "starting_structure": "a calculated one from the Alexandria database"}, "ground_state": {"method": "r²SCAN+rVV10", "program": "dft", "energy_above_hull_meV_per_atom": 0, "magnetic_order": "none"}, "notes_on_the_results": {"notes": ["Every transition is moved up by 0.51 eV, which makes the least direct gap 2.36 eV, as in HSE06. That is also its band gap.", "The transition across r²SCAN+rVV10's least direct gap, at Γ, is weak: its Kane energy 2|p|²/m is 0.05 eV, as a mean over polarisations. The first transition at that point whose mean Kane energy is 1 eV or more lies 0.91 eV higher.", "Direct absorption that is under 1 per μm, but can still matter in a thick piece, begins at the least direct gap of 2.36 eV.", "Some polarisation reaches 1 per μm at 2.73 eV, and at 3.26 eV all of them do, a spread of 0.53 eV. The first polarisation lies along b and the last at 35° from c, 90° apart.", "Up to 9 eV, the mean ε₂, smoothed by 0.1 eV, has peaks of 7.4 at 4.6 eV and 6.0 at 8.1 eV.", "The mean index rises by 0.1265 from 656 to 486 nm, for an Abbe number of 11.3, which doesn't count, since the crystal absorbs at or near those wavelengths.", "Sunlight (AM1.5G) offers 8.0 mA/cm² above the band gap of 2.36 eV, of which a film 500 nm thick on a mirror, with no reflection at its front, absorbs 3.2. With only the radiative loss of a perfect absorber with that gap, a film's efficiency would be 6.0%."]}, "run_times": {"this_property": ["HSE06 single point with band energies (9 atoms, 48 k-points, bands at 2 k-points): 20 s on 16 vCPUs (Intel Xeon).", "r²SCAN+rVV10 single point with independent-particle optics (9 atoms, 80 k-points, 101 bands, k·p interpolation between the k-points): 58 s on 4 vCPUs (Intel Xeon).", "r²SCAN+rVV10 single point with independent-particle optics (9 atoms, 80 k-points, 1 k-point for the optics, 29 empty bands): 35 s on 4 vCPUs (Intel Xeon).", "Together these used 12 vCPU-minutes."]}}